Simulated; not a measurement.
{"formula": "Cu2HfTe3", "space_group": "C2/m", "property": "Seebeck coefficient against doping and temperature", "of": {"carriers": "holes"}, "method": {"name": "Boltzmann equation at a constant relaxation time, on r²SCAN's bands with spin–orbit coupling", "program": "The DFT code and BoltzTraP2 26.3.1", "known_error": "In our tests on six undoped semimetals at 300 K, it had the wrong sign in four, and missed the measured coefficients by 9 to 177 μV/K. In later tests with the DFT code on ScAs and WSi₂, whose bands overlap by over 1 eV, it had the right signs, and missed their small coefficients by up to 7 μV/K. In our tests on 18 doped crystals with gaps under 1 eV in r²SCAN, it missed 76 measured coefficients by 24 μV/K in the median, and nine in ten by under 100. Our checks add no k-points between the lines that a note describes, so a value can occasionally be off by several times what they show, above all where many bands cross near an edge, as in a supercell."}, "notes": ["Each mass is that of one parabolic band with as many holes and the same conductivity or Seebeck coefficient. Those are of the holes alone, and count the undoped crystal's own among them.", "The values without an axis are for grains of all orientations side by side. In so low a symmetry the axes are the conductivity's principal ones, which are found anew at each doping and temperature.", "While one sign of carrier conducts, the coefficient depends on how the relaxation time changes with energy, and not on its length. The second set of values has scattering in proportion to the density of states, which in doped crystals missed measurements by more, nearly always falling short, and sometimes had the wrong sign.", "Doping only moves the Fermi level in the static crystal's bands, which is crude at 10²¹ per cm³. Phonon drag and polarons are left out, and whether the crystal can be so doped or so heated isn't calculated.", "The remaining notes are on the crystal's structure and ground state.", "The ground state's two gaps alone don't show whether spin–orbit coupling has inverted the bands.", "r²SCAN puts Cu's and Ag's filled d levels too high, so such a compound's gap is typically 0.6 to 1.1 eV too narrow, and can close."], "caution": "Some of these results are doubtful; see the notes after them.", "structure": {"cell": {"a": 20.421, "b": 4.079, "c": 7.314, "beta": 98.89}, "sites": [["Cu", "4i", 0.0487, 0, 0.1492], ["Cu", "4i", 0.2859, 0, 0.5752], ["Hf", "4i", 0.3535, 0, 0.9469], ["Te", "4i", 0.0807, 0, 0.8226], ["Te", "4i", 0.2496, 0, 0.2176], ["Te", "4i", 0.4152, 0, 0.6389]], "relaxed_in": "r²SCAN", "starting_structure": "a measured one from the Crystallography Open Database"}, "values": {"net_doping_per_cm3": [1e+18, 1e+19, 1e+20, 1e+21], "seebeck_coefficient_microvolt_per_K": {"300 K": [123, 178, 59, 29], "600 K": [20, 74, 111, 55], "900 K": [-5, 15, 116, 80]}, "seebeck_coefficient_with_scattering_by_density_of_states_microvolt_per_K": {"300 K": [210, 137, 16, 0], "600 K": [111, 116, 46, -13], "900 K": [63, 68, 61, -13]}, "seebeck_coefficient_by_axis_microvolt_per_K": {"best conducting": {"300 K": [110, 177, 57, 26], "600 K": [3, 59, 105, 54], "900 K": [-27, -7, 101, 83]}, "second": {"300 K": [205, 178, 63, 36], "600 K": [17, 101, 122, 59], "900 K": [11, 33, 144, 79]}, "third": {"300 K": [101, 184, 68, 30], "600 K": [123, 124, 130, 50], "900 K": [104, 117, 149, 70]}}, "conductivity_over_relaxation_time_1e18_per_ohm_m_s": {"300 K": [0.28, 0.88, 6.6, 28], "600 K": [1.7, 1.9, 5.9, 27], "900 K": [3.9, 3.9, 5.9, 26]}, "conductivity_over_relaxation_time_by_axis_1e18_per_ohm_m_s": {"best conducting": {"300 K": [0.62, 1.9, 14, 46], "600 K": [3.7, 4.0, 12, 47], "900 K": [8.4, 8.4, 12, 47]}, "second": {"300 K": [0.12, 0.43, 3.1, 20], "600 K": [0.73, 0.8, 2.9, 18], "900 K": [1.8, 1.8, 2.8, 16]}, "third": {"300 K": [0.11, 0.33, 2.8, 16], "600 K": [0.64, 0.76, 2.6, 15], "900 K": [1.4, 1.5, 2.8, 14]}}, "undoped_seebeck_coefficient_microvolt_per_K": {"300 K": 66, "600 K": 13, "900 K": -7}, "undoped_seebeck_coefficient_with_scattering_by_density_of_states_microvolt_per_K": {"300 K": 208, "600 K": 109, "900 K": 62}, "undoped_seebeck_coefficient_by_axis_microvolt_per_K": {"best conducting": {"300 K": 51, "600 K": -4, "900 K": -29}, "second": {"300 K": 153, "600 K": 9, "900 K": 8}, "third": {"300 K": 63, "600 K": 120, "900 K": 103}}, "undoped_conductivity_over_relaxation_time_1e18_per_ohm_m_s": {"300 K": 0.26, "600 K": 1.7, "900 K": 3.9}, "undoped_conductivity_over_relaxation_time_by_axis_1e18_per_ohm_m_s": {"best conducting": {"300 K": 0.56, "600 K": 3.7, "900 K": 8.4}, "second": {"300 K": 0.11, "600 K": 0.73, "900 K": 1.8}, "third": {"300 K": 0.099, "600 K": 0.63, "900 K": 1.4}}, "undoped_carriers_of_each_sign_per_cm3": {"300 K": 2e+18, "600 K": 1.5e+19, "900 K": 4e+19}, "fermi_level_below_the_valence_band_top_eV": {"300 K": [-0.02, 0.02, 0.16, 0.45], "600 K": [-0.01, 0.01, 0.14, 0.44], "900 K": [0.0, 0.01, 0.11, 0.42]}, "conductivity_mass_in_electron_masses": {"300 K": [0.32, 0.33, 0.43, 1.0], "600 K": [0.4, 0.4, 0.49, 1.1], "900 K": [0.52, 0.52, 0.58, 1.1]}, "seebeck_mass_in_electron_masses": {"300 K": [0.41, 0.41, 0.44, 0.98], "600 K": [0.43, 0.44, 0.47, 0.92], "900 K": [0.5, 0.5, 0.53, 0.93]}, "highest_power_factor_over_relaxation_time_1e10_W_per_m_K2_s": {"300 K": 3.2, "600 K": 7.9, "900 K": 16}, "doping_at_that_power_factor_per_cm3": {"300 K": 2e+19, "600 K": 1e+21, "900 K": 1e+21}, "seebeck_coefficient_at_that_power_factor_microvolt_per_K": {"300 K": 130, "600 K": 55, "900 K": 80}, "with_a_coefficient_of_at_least_100_microvolt_per_K": {"highest_power_factor_over_relaxation_time_1e10_W_per_m_K2_s": {"600 K": 7.3, "900 K": 14}, "doping_at_that_power_factor_per_cm3": {"600 K": 1e+20, "900 K": 4e+20}, "seebeck_coefficient_at_that_power_factor_microvolt_per_K": {"600 K": 108, "900 K": 100}}, "gap_of_these_bands_eV": 0.11}, "ground_state": {"method": "r²SCAN", "program": "dft", "energy_above_hull_meV_per_atom": 0, "magnetic_order": "none"}, "notes_on_the_results": {"notes": ["The undoped crystal's own electrons and holes change the coefficient by 10 μV/K or more up to 10¹⁹ per cm³ at 300 K, up to 10¹⁹ at 600 K and up to 10²⁰ at 900 K, and the second set's often at heavier doping and lower temperature too. Those values, of which some even have their sign reversed, hang on the gap, and on giving electrons and holes the same relaxation time. r²SCAN usually makes a gap too narrow. HSE06 gives these bands a gap of 0.41 eV.", "The bands have a gap of 0.11 eV, against a gap of 0.21 eV without spin–orbit coupling. A narrow gap or an overlap can change much with the method, and these results with it.", "Within 0.3 eV of their top, the valence bands have maxima at Γ (one valley).", "The sums count the calculated bands' states within 1.2 eV of the band edges, with BoltzTraP2's limit on the Fermi function's argument (fd._FD_XMAX) set to 60. For the second set, our script finds the mean squared velocity at each energy in bins of 0.005 meV, on up to eight randomly shifted k-meshes.", "BoltzTraP2 interpolated the bands from 449 k-points that symmetry leaves distinct, and misses further points near the edges by about 1 meV. The crystal's lattice planes lie up to 10.1 Å apart, so each k-point near a band edge was put on a line of 12 across the zone, at right angles to those planes. As a check, the sums were repeated with lines of half as many, and with a Fourier series that is smoother from one line to the next, and on a coarser mesh of the interpolated bands, each time with other random shifts. That changes the given tables of Seebeck coefficients and conductivities by 2% or less, with a coefficient's size taken as at least 86 μV/K and at most 500.", "The undoped values hang on the gap, and the coefficient above all on the assumption that electrons and holes have the same relaxation time. At 900 K the two sets disagree even in its sign, so the bands alone don't settle it.", "The highest power factor is sought among the dopings of 10¹⁷ to 10²¹ per cm³ that give the coefficient the carriers' own sign, and leave the Fermi level within 0.5 eV of the gap. At 600 and 900 K it is still rising at one of those limits. At 600 and 900 K its coefficient is under 100 μV/K in size, so the carriers' own conduction of heat would leave a poor thermoelectric."]}, "run_times": {"this_property": ["r²SCAN+SOC single point with band energies, 4 runs (12 atoms, 80 k-points): from 34 s (bands at 40 k-points) to 67 s (bands at 96 k-points) on 16 vCPUs (AMD EPYC), summing to 3.8 min.", "r²SCAN+SOC single point with band energies (12 atoms, 80 k-points, bands at 165 k-points): 94 s on 16 vCPUs (Intel Xeon).", "BoltzTraP2, band interpolation and Boltzmann transport, 4 runs (12 atoms, 10 bands): from 16 s to 30 s (both of those: 449 irreducible k-points) on 4 vCPUs (AMD EPYC), summing to 91 s.", "BoltzTraP2, band interpolation and search for valleys (12 atoms, 10 bands, 290 irreducible k-points): 4 s on 4 vCPUs (AMD EPYC).", "Together these used 92 vCPU-minutes."]}}